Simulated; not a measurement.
{"material": "amorphous SiO₂/largely crystalline HfO₂ with an oxide layer of 50% Bi and 50% La", "family": "dipole layers between amorphous silica and largely crystalline hafnia", "design": {"dopant": "La", "codopant": "Bi", "share": 50}, "added_cations_1e14_per_cm2": {"Bi": 3.63, "La": 3.63}, "method": "Learned potentials made this structure. NEP89 quenched the two films, and PET-MAD relaxed them, and then, with every mass set to 25 u, melted the middle of the stack at 5000 K, held it at 3200 K for 4.5 ps, cooled it to 1400 K in 9 ps and then to 100 K, and relaxed it. r²SCAN at 500 eV (PAW, Γ point, dipole correction) then relaxed it for up to 12 steps, towards 0.12 eV/Å. Atoms tagged 0 stayed where the potentials put them, and those tagged 2 moved as one body. The undoped stacks' and crystalline oxides' values were calculated beforehand in the DFT code, with the same PAW files. A threshold shift is the vacuum step of a blank, which is the same stack with a layer of HfO₂, less this stack's.", "check_against_measurements": "This method missed its check: for six elements, differences between mean shifts were 0.32 V off, where 0.25 was allowed and predicting no change gives 0.44. That supports a large change's direction, and not its size. The other quantities are unchecked. No measured shift was compared for Bi.", "limits": "There is no silicon channel, gate metal or fixed charge, and the layer was put at the interface by hand. The potentials have no explicit long-range electrostatics. PET-MAD's energies favour large dipoles more than r²SCAN's do, so it probably exaggerates differences between layers. The slab's free faces can set its gap. The melt's height is fixed by an assumed volume for each oxide, which the added thickness mostly repeats.", "note": "This is one small glass. Its step scatters from glass to glass by 0.6 to 1.2 V, depending on the layer, so only the mean of many is a prediction. A state's shares are as the DFT code divides it among the atoms, and another division would give other shares.", "zero_of_the_shifts": "The blank only adds HfO₂ to HfO₂, which should shift nothing, yet its vacuum step lies 0.26 ± 0.05 V from that of the stack with no layer, for an unknown cause. So the zero of these shifts is unsure by about that much, and those from the blank were mostly more negative than the measured ones.", "threshold_shift_of_all_cells_V": {"mean": -0.727, "standard_error": 0.077, "cells": 128, "mean_from_the_stack_with_no_layer": -0.463}, "r2SCAN": {"vacuum_step_hafnia_less_silica_eV": 0.423, "slab_gap_eV": 3.093, "highest_filled_state_shares": {"O": 0.96, "Si": 0.0, "Hf": 0.04, "La": 0.0, "Bi": 0.0}, "lowest_empty_state_shares": {"O": 0.46, "Si": 0.02, "Hf": 0.06, "La": 0.03, "Bi": 0.43}, "threshold_shift_V": -2.016, "largest_force_left_eV_per_angstrom": 0.117, "dopants": {"Bi": {"effective_coordination_number": 3.74, "oxygen_bond_angstrom": 2.222, "share_of_its_oxygens_on_Si": 0.33, "share_of_its_oxygens_on_Hf": 0.73}, "La": {"effective_coordination_number": 6.51, "oxygen_bond_angstrom": 2.472, "share_of_its_oxygens_on_Si": 0.35, "share_of_its_oxygens_on_Hf": 0.7}}, "Si_O_Si_bridges": 43, "oxygens_on_one_Si": 10, "O_O_bonds": 0}, "structure_from_the_learned_potentials": {"cell_angstrom": [10.5, 10.5, 30.0], "elements": "O O O Si O O Si O O Si Si Si O O Si Si O Si O Si O Si Si Si O O Si O Si O O O Si Si O O Si O O Si O O Si O O O O O O O O O O Si O Si Si O O Si O O O O O O O O Si O O O O O O O Hf Hf Hf Hf Hf Hf O Hf O Hf O O O O Hf O Hf O O O Hf O O Hf O O O O O O Hf Hf O O O O Hf Hf O O O O O O O O O O Hf O O O O O Hf Hf Hf Hf O Hf O Hf O O O O O Hf O La Bi O O Bi O La La O O La O Bi O O Bi O O O", "tags": "10010000100000111011110111110010001010000100001011110011000110000111010121122221211111121222112222112211111121212121211121222121221122221212122111111111111111111111", "positions_angstrom": [[0.784, 0.063, 13.098], [1.394, 6.51, 7.686], [8.62, 4.161, 5.429], [1.015, 6.576, 12.11], [8.257, 10.079, 8.968], [5.277, 7.773, 5.9], [3.845, 8.242, 6.468], [9.301, 0.424, 6.867], [5.191, 8.198, 10.532], [4.896, 7.31, 9.179], [1.675, 0.043, 9.054], [8.517, 4.153, 8.556], [9.757, 8.275, 7.6], [2.667, 0.768, 8.017], [8.364, 9.544, 10.499], [6.968, 1.667, 11.293], [5.622, 1.882, 12.254], [6.628, 7.547, 6.754], [4.274, 5.916, 9.778], [0.835, 0.14, 14.713], [4.018, 2.169, 10.191], [6.936, 6.582, 14.172], [4.367, 3.67, 6.471], [5.093, 7.87, 12.147], [9.85, 9.799, 11.08], [1.431, 6.119, 13.608], [9.104, 6.552, 10.521], [1.257, 8.189, 11.973], [2.022, 5.938, 6.303], [6.277, 7.185, 8.321], [7.653, 5.086, 14.326], [3.202, 4.806, 6.337], [3.911, 0.792, 7.006], [8.727, 9.536, 7.518], [6.539, 2.347, 9.852], [3.847, 7.892, 8.072], [0.836, 9.736, 11.706], [3.892, 2.138, 6.048], [4.679, 3.568, 8.061], [0.535, 7.675, 8.406], [0.061, 2.708, 6.597], [6.31, 6.91, 12.708], [7.195, 4.681, 6.099], [7.486, 8.92, 6.686], [1.434, 8.998, 8.65], [0.747, 5.16, 5.586], [8.116, 7.646, 14.434], [3.81, 9.864, 6.226], [10.433, 7.009, 9.721], [9.867, 6.287, 11.975], [4.791, 9.073, 13.142], [8.383, 6.575, 16.859], [7.202, 4.192, 7.637], [10.064, 4.243, 6.248], [8.146, 7.899, 10.6], [3.532, 5.58, 11.184], [5.148, 2.332, 8.989], [7.341, 6.294, 6.038], [0.371, 0.977, 8.853], [4.157, 2.528, 11.776], [1.891, 10.456, 10.678], [2.702, 7.331, 5.714], [9.688, 4.899, 7.7], [8.979, 2.593, 8.673], [5.714, 4.137, 5.621], [1.909, 5.653, 11.084], [4.048, 4.179, 11.825], [8.434, 5.185, 9.885], [9.943, 1.676, 7.722], [3.864, 6.767, 12.249], [5.21, 1.019, 8.002], [2.23, 9.992, 15.275], [9.956, 0.841, 24.571], [6.404, 0.317, 15.851], [6.411, 4.466, 20.847], [1.206, 3.234, 22.556], [2.959, 4.651, 23.037], [1.206, 1.989, 24.143], [8.212, 7.233, 24.146], [9.346, 6.582, 18.665], [6.458, 4.652, 23.036], [8.203, 3.55, 20.253], [9.964, 8.488, 17.881], [8.149, 9.419, 20.224], [3.112, 10.054, 20.911], [3.225, 1.959, 17.851], [6.578, 3.291, 16.79], [8.218, 8.483, 22.564], [8.194, 4.805, 18.651], [1.208, 5.762, 22.756], [9.959, 9.898, 23.049], [1.21, 8.483, 22.563], [1.861, 5.409, 17.506], [8.247, 7.5, 19.943], [9.962, 8.53, 24.526], [2.958, 8.532, 24.519], [8.208, 1.986, 24.141], [2.956, 3.284, 24.512], [10.183, 3.925, 13.7], [6.813, 5.217, 17.09], [9.957, 3.282, 24.517], [4.707, 0.513, 22.753], [10.011, 10.093, 20.771], [5.672, 5.965, 18.436], [4.447, 3.292, 18.931], [3.217, 6.234, 18.821], [1.407, 0.043, 20.099], [1.315, 8.967, 16.982], [4.71, 5.766, 22.748], [9.901, 4.454, 20.995], [6.455, 3.283, 24.507], [2.207, 1.88, 20.134], [2.956, 9.9, 23.046], [6.843, 1.408, 17.531], [2.963, 6.089, 24.565], [0.287, 4.235, 16.4], [8.21, 0.51, 22.757], [7.15, 2.015, 19.533], [3.368, 2.136, 15.93], [1.87, 3.492, 18.213], [2.957, 0.843, 24.568], [7.588, 9.996, 18.376], [1.205, 0.511, 22.758], [4.705, 3.24, 22.553], [6.457, 9.901, 23.045], [8.798, 1.534, 16.921], [6.459, 6.09, 24.564], [6.43, 10.043, 20.946], [8.213, 3.234, 22.555], [8.21, 5.763, 22.753], [0.012, 2.36, 17.32], [4.655, 4.937, 19.887], [4.706, 1.989, 24.137], [4.711, 7.236, 24.143], [9.958, 6.088, 24.569], [9.959, 4.649, 23.041], [8.163, 2.49, 11.978], [1.209, 7.234, 24.148], [2.898, 4.592, 20.892], [6.46, 8.532, 24.517], [0.55, 5.619, 19.04], [4.709, 8.488, 22.561], [6.455, 0.843, 24.566], [1.148, 3.699, 20.279], [1.168, 7.028, 16.402], [4.504, 0.432, 14.583], [8.418, 2.984, 14.013], [3.122, 5.124, 15.866], [0.58, 1.654, 15.224], [3.593, 7.017, 15.077], [10.322, 9.611, 15.503], [1.919, 3.507, 14.373], [9.912, 6.089, 14.864], [3.492, 8.342, 16.856], [1.377, 0.734, 17.866], [4.969, 1.395, 20.58], [5.815, 6.48, 15.402], [3.975, 8.225, 18.933], [3.195, 2.003, 12.943], [10.037, 2.639, 19.263], [8.289, 9.125, 16.451], [1.942, 8.902, 18.918], [7.31, 0.054, 11.253], [4.784, 0.766, 18.248]]}, "structure_after_r2SCAN": {"cell_angstrom": [10.5, 10.5, 30.0], "elements": "O O O Si O O Si O O Si Si Si O O Si Si O Si O Si O Si Si Si O O Si O Si O O O Si Si O O Si O O Si O O Si O O O O O O O O O O Si O Si Si O O Si O O O O O O O O Si O O O O O O O Hf Hf Hf Hf Hf Hf O Hf O Hf O O O O Hf O Hf O O O Hf O O Hf O O O O O O Hf Hf O O O O Hf Hf O O O O O O O O O O Hf O O O O O Hf Hf Hf Hf O Hf O Hf O O O O O Hf O La Bi O O Bi O La La O O La O Bi O O Bi O O O", "tags": "10010000100000111011110111110010001010000100001011110011000110000111010121122221211111121222112222112211111121212121211121222121221122221212122111111111111111111111", "positions_angstrom": [[0.67, 0.086, 13.009], [1.394, 6.51, 7.686], [8.62, 4.161, 5.429], [1.026, 6.574, 12.023], [8.257, 10.079, 8.968], [5.277, 7.773, 5.9], [3.845, 8.242, 6.468], [9.301, 0.424, 6.867], [5.148, 8.237, 10.494], [4.896, 7.31, 9.179], [1.675, 0.043, 9.054], [8.517, 4.153, 8.556], [9.757, 8.275, 7.6], [2.667, 0.768, 8.017], [8.334, 9.524, 10.489], [6.962, 1.649, 11.271], [5.612, 1.906, 12.214], [6.628, 7.547, 6.754], [4.312, 5.895, 9.754], [0.73, 0.189, 14.616], [4.003, 2.161, 10.158], [6.906, 6.542, 14.013], [4.367, 3.67, 6.471], [5.067, 7.842, 12.093], [9.839, 9.751, 11.006], [1.456, 6.075, 13.494], [9.081, 6.55, 10.504], [1.262, 8.192, 11.919], [2.022, 5.938, 6.303], [6.277, 7.185, 8.321], [7.572, 5.036, 14.243], [3.202, 4.806, 6.337], [3.911, 0.792, 7.006], [8.727, 9.536, 7.518], [6.54, 2.34, 9.829], [3.847, 7.892, 8.072], [0.81, 9.728, 11.656], [3.892, 2.138, 6.048], [4.679, 3.568, 8.061], [0.535, 7.675, 8.406], [0.061, 2.708, 6.597], [6.271, 6.823, 12.541], [7.195, 4.681, 6.099], [7.486, 8.92, 6.686], [1.434, 8.998, 8.65], [0.747, 5.16, 5.586], [8.116, 7.588, 14.185], [3.81, 9.864, 6.226], [10.407, 6.995, 9.693], [9.875, 6.294, 11.933], [4.802, 9.02, 13.118], [8.309, 6.546, 16.661], [7.202, 4.192, 7.637], [10.064, 4.243, 6.248], [8.113, 7.883, 10.572], [3.513, 5.569, 11.131], [5.148, 2.332, 8.989], [7.341, 6.294, 6.038], [0.371, 0.977, 8.853], [4.138, 2.514, 11.741], [1.894, 10.46, 10.666], [2.702, 7.331, 5.714], [9.688, 4.899, 7.7], [8.979, 2.593, 8.673], [5.714, 4.137, 5.621], [1.897, 5.67, 10.956], [3.974, 4.163, 11.805], [8.419, 5.176, 9.877], [9.943, 1.676, 7.722], [3.817, 6.767, 12.182], [5.21, 1.019, 8.002], [2.12, 10.019, 15.139], [9.863, 0.859, 24.302], [6.363, 0.343, 15.658], [6.344, 4.469, 20.596], [1.114, 3.252, 22.286], [2.866, 4.67, 22.768], [1.113, 2.007, 23.874], [8.119, 7.252, 23.877], [9.228, 6.52, 18.499], [6.365, 4.671, 22.767], [8.123, 3.534, 20.037], [9.889, 8.376, 17.641], [8.061, 9.431, 20.012], [3.035, 10.073, 20.641], [3.141, 2.007, 17.692], [6.384, 3.293, 16.542], [8.125, 8.501, 22.295], [8.114, 4.749, 18.398], [1.115, 5.78, 22.487], [9.866, 9.916, 22.78], [1.117, 8.502, 22.294], [1.836, 5.468, 17.348], [8.095, 7.522, 19.679], [9.869, 8.548, 24.257], [2.865, 8.55, 24.25], [8.115, 2.005, 23.872], [2.863, 3.302, 24.242], [10.135, 3.937, 13.581], [6.711, 5.203, 16.849], [9.864, 3.301, 24.248], [4.614, 0.532, 22.484], [9.907, 10.128, 20.536], [5.6, 5.967, 18.194], [4.367, 3.349, 18.707], [3.16, 6.316, 18.661], [1.295, 0.124, 19.9], [1.23, 8.999, 16.844], [4.616, 5.784, 22.479], [9.79, 4.535, 20.72], [6.362, 3.301, 24.238], [2.186, 1.923, 19.906], [2.863, 9.918, 22.776], [6.777, 1.457, 17.312], [2.87, 6.107, 24.296], [0.264, 4.313, 16.228], [8.117, 0.528, 22.488], [7.066, 2.008, 19.314], [3.258, 2.171, 15.765], [1.788, 3.539, 18.022], [2.864, 0.862, 24.298], [7.63, 10.068, 18.13], [1.112, 0.53, 22.489], [4.612, 3.258, 22.284], [6.364, 9.919, 22.776], [8.695, 1.807, 16.69], [6.366, 6.108, 24.295], [6.327, 10.049, 20.673], [8.12, 3.252, 22.286], [8.117, 5.781, 22.484], [-0.042, 2.437, 17.147], [4.588, 4.993, 19.664], [4.613, 2.007, 23.868], [4.618, 7.254, 23.874], [9.865, 6.106, 24.3], [9.866, 4.667, 22.772], [8.184, 2.44, 11.918], [1.116, 7.253, 23.878], [2.815, 4.624, 20.641], [6.367, 8.55, 24.248], [0.495, 5.659, 18.833], [4.616, 8.506, 22.292], [6.362, 0.861, 24.296], [1.07, 3.752, 20.07], [1.233, 7.074, 16.166], [4.421, 0.407, 14.53], [8.412, 2.942, 13.969], [3.134, 5.145, 15.749], [0.5, 1.714, 15.091], [3.514, 7.086, 15.006], [10.2, 9.7, 15.419], [1.915, 3.542, 14.238], [9.88, 6.072, 14.722], [3.444, 8.47, 16.746], [1.274, 0.758, 17.701], [4.889, 1.46, 20.355], [5.784, 6.54, 15.236], [3.863, 8.347, 18.862], [3.15, 1.946, 12.852], [9.994, 2.604, 19.117], [8.181, 9.017, 16.282], [1.796, 8.932, 18.774], [7.273, 0.026, 11.235], [4.692, 0.791, 18.026]]}, "run_times": ["melt and quench of 2 cells with the learned potential PET-MAD, 64 runs (164 atoms): 2,328 to 7,603 s each on 4 vCPUs (AMD EPYC, Intel Xeon).", "r²SCAN relaxation, 128 runs (164 atoms): 131 to 1,027 s each on 16 vCPUs (AMD EPYC, Intel Xeon).", "HSE06 single point, 4 runs (164 atoms): 417 to 1,067 s each on 16 vCPUs (AMD EPYC, Intel Xeon)."]}